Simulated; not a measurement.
{"formula": "BaPtRhO6", "space_group": "P312", "property": "phonon spectrum", "method": {"name": "harmonic phonons by finite displacements in r²SCAN", "program": "The DFT code for the forces and phonopy 4.13 for the interpolation, with our own scripts for the force constants and sums", "known_error": "In our tests on crystals that r²SCAN makes magnetic metals, the highest optical frequency at Γ, without any longitudinal shift, was typically 4% from the measured one and at worst 19% (12 crystals), but it gave a stable ferromagnet (hcp Co) a large imaginary mode in two programs."}, "notes": ["The force constants are from frozen waves at 4 distinct wavevectors, on a superlattice that is at least 10 Å across.", "The electrons are smeared by 0.15 eV, which weakens any anomaly that comes from the Fermi surface.", "The sums over the modes are given whether or not the crystal survives to each temperature, and leave out anharmonicity, thermal expansion, the electrons' part and the spins' part.", "The k-points can move a metal's low modes far: in our tests a denser mesh raised one by half in one metal, and made a large imaginary one real in another.", "The spectrum is that of this magnetic state, and weak moments that the real metal lacks could hide an instability.", "An instability that the Fermi surface causes between the calculated wavevectors could be missed, as could a weak one to a uniform strain.", "The Debye temperature is that of a Debye spectrum with the same mean frequency, and can lie far from the usual one, which rests on the sound waves.", "Wavevectors q are in the reciprocal axes of the conventional cell.", "The values leave out spin–orbit coupling.", "The remaining notes are on the crystal's structure and ground state.", "The ground state's two gaps alone don't show whether spin–orbit coupling has inverted the bands.", "The magnetic orders were compared without spin–orbit coupling, which is strong on Rh, and can change which is lowest.", "r²SCAN can choose the wrong magnetic order, or give one to a crystal that really has none."], "caution": "Some of these results are doubtful; see the notes after them.", "values": {"has_imaginary_modes": false, "highest_frequency_cm-1": 647, "optical_frequencies_at_gamma_cm-1": [88, 88, 94, 195, 228, 228, 231, 290, 290, 304, 304, 313, 490, 490, 517, 520, 520, 552, 552, 557, 561, 581, 581, 647], "frequencies_at_zone_boundary_cm-1": {"L": [38, 64, 77, 96, 98, 115, 160, 198, 222, 225, 241, 267, 269, 337, 338, 433, 480, 521, 536, 548, 566, 569, 571, 572, 589, 598, 603], "M": [49, 51, 79, 96, 99, 104, 160, 200, 225, 230, 244, 263, 278, 336, 336, 433, 479, 516, 539, 546, 550, 568, 570, 573, 580, 603, 625], "A": [50, 50, 75, 75, 81, 111, 197, 222, 222, 236, 290, 290, 304, 308, 308, 491, 491, 522, 530, 530, 551, 551, 561, 572, 572, 601, 630]}, "dispersion_cm-1": {"(ζ, 0, 0)": {"ζ = 0": [0, 0, 0, 88, 88, 94, 195, 228, 228, 231, 290, 290, 304, 304, 313, 490, 490, 517, 520, 520, 552, 552, 557, 561, 581, 581, 647], "ζ = 1/4": [22, 50, 75, 83, 96, 107, 160, 217, 224, 240, 265, 278, 288, 323, 328, 467, 486, 517, 531, 537, 550, 562, 563, 568, 580, 589, 639], "ζ = 1/2": [49, 51, 79, 96, 99, 104, 160, 200, 225, 230, 244, 263, 278, 336, 336, 433, 479, 516, 539, 546, 550, 568, 570, 573, 580, 603, 625]}, "(ζ, ζ, 0)": {"ζ = 0": [0, 0, 0, 88, 88, 94, 195, 228, 228, 231, 290, 290, 304, 304, 313, 490, 490, 517, 520, 520, 552, 552, 557, 561, 581, 581, 647], "ζ = 1/3*": [60, 66, 91, 93, 99, 109, 164, 185, 189, 248, 249, 270, 286, 311, 349, 409, 493, 525, 534, 540, 542, 573, 573, 576, 602, 603, 608], "ζ = 1/2": [49, 51, 79, 96, 99, 104, 160, 200, 225, 230, 244, 263, 278, 336, 336, 433, 479, 516, 539, 546, 550, 568, 570, 573, 580, 603, 625]}, "(0, 0, ζ)": {"ζ = 0": [0, 0, 0, 88, 88, 94, 195, 228, 228, 231, 290, 290, 304, 304, 313, 490, 490, 517, 520, 520, 552, 552, 557, 561, 581, 581, 647], "ζ = 1/4*": [32, 32, 57, 82, 83, 104, 196, 225, 226, 233, 289, 292, 305, 307, 309, 489, 492, 520, 522, 527, 550, 554, 561, 575, 576, 578, 642], "ζ = 1/2": [50, 50, 75, 75, 81, 111, 197, 222, 222, 236, 290, 290, 304, 308, 308, 491, 491, 522, 530, 530, 551, 551, 561, 572, 572, 601, 630]}}, "density_of_states": {"bin_width_cm-1": 40, "percent_of_modes": [1, 10, 10, 4, 3, 8, 9, 5, 6, 0, 2, 2, 6, 13, 17, 5, 0]}, "mean_frequency_cm-1": 346, "mean_frequency_by_element_cm-1": {"Ba": 86, "Pt": 186, "Rh": 259, "O": 431}, "debye_temperature_of_the_mean_frequency_K": 664, "widest_gap_cm-1": 56, "branch_groups": [{"branches": 15, "range_cm-1": [0, 353], "kinetic_energy_percent": {"O": 45, "Ba": 20, "Pt": 18, "Rh": 17}}, {"branches": 2, "range_cm-1": [409, 497], "kinetic_energy_percent": {"O": 96}}, {"branches": 10, "range_cm-1": [516, 647], "kinetic_energy_percent": {"O": 93}}], "zero_point_energy_meV_per_atom": 64.4, "vibrational_free_energy_meV_per_atom": {"50 K": 64, "100 K": 61, "200 K": 50, "298 K": 31, "600 K": -62, "1000 K": -242}, "vibrational_entropy_J_per_K_mol_atoms": {"50 K": 2.6, "100 K": 6.8, "200 K": 14.9, "298 K": 21.8, "600 K": 36.8, "1000 K": 49.0}, "isochoric_heat_capacity_J_per_K_mol_atoms": {"50 K": 4.1, "100 K": 8.4, "200 K": 15.2, "298 K": 19.2, "600 K": 23.2, "1000 K": 24.3}, "isochoric_specific_heat_at_298_K_J_per_g_K": 0.325, "mean_on_site_force_constant_N_per_m": {"Ba": 69, "Pt": 644, "Rh": 557, "O": 200}, "rms_displacement_along_one_axis_at_298_K_Å": null, "rms_displacement_along_one_axis_at_0_K_Å": null, "rms_displacement_by_axis_at_298_K_Å": null}, "structure": {"cell": {"a": 5.234, "c": 5.748}, "sites": [["Ba", "1a", 0, 0, 0], ["Pt", "1d", "1/3", "2/3", 0.5], ["Rh", "1f", "2/3", "1/3", 0.5], ["O", "6l", 0.3768, 0.004, 0.3139]], "relaxed_in": "r²SCAN", "starting_structure": "a calculated one from the Alexandria database"}, "ground_state": {"method": "r²SCAN", "program": "dft", "energy_above_hull_meV_per_atom": 53, "magnetic_order": "antiferromagnetic", "kind_of_order_is_decided_in_this_method": false}, "notes_on_the_results": {"notes": ["No mode is imaginary at the wavevectors that were calculated. Between them the interpolation dips to 13i cm⁻¹ in a few modes, which is probably its own error. Calculated directly at q = (1/4, 0, 0), where it gave 12i, the lowest mode is 22 cm⁻¹.", "The zone's boundary is listed only where a wave doubles the cell. The softest mode there has 36% of its kinetic energy on Ba, 29% on Pt, 20% on O and 15% on Rh, and moves the atoms mostly perpendicular to c.", "The displacements are unsettled and may be far off, and the sums at 50 to 200 K are less sure than the rest, since they rest on the longest waves, which the interpolation makes too soft.", "It's calculated as a metal, without LO–TO splitting, so if the real crystal has a gap, the top of each band of modes may be too low.", "The forces are those of its calculated antiferromagnetic order at 0 K.", "The dispersion's lines are in the reciprocal axes of the conventional cell, and run from Γ up to the wave that doubles the primitive cell. A point with * is interpolated, which is least sure for the lowest branches, and can make a real mode imaginary. Here the interpolation may well make the lowest modes too soft.", "The remaining notes are on the crystal's structure and ground state.", "The magnetic order is undecided, since the lowest states are too close to rank with confidence.", "The Rh ions lie on a symmetry axis and, by a rough count from the net moment, may have their d level partly filled, and no run started from a Jahn–Teller distortion that alternates from ion to ion. So r²SCAN could have missed a gap that needs such a distortion, or an order of the orbitals or charges.", "Without a U, the gap in r²SCAN of a compound with moments on an open d shell can be several times too narrow."]}, "run_times": {"this_property": ["r²SCAN single point, 63 runs (spin-polarised): from 21 s (18 atoms, 324 k-points) to 3.1 min (72 atoms, 56 k-points) on 16 vCPUs (AMD EPYC), summing to 92 min.", "phonopy, phonon spectrum and thermal properties from given force constants (9 atoms): 2 s on 4 vCPUs (AMD EPYC).", "phonopy, phonon density of states from given force constants (9 atoms): 2 s on 4 vCPUs (AMD EPYC).", "phonopy, phonon dispersion from given force constants (9 atoms): 2 s on 4 vCPUs (AMD EPYC).", "Together these used 25 vCPU-hours."]}}